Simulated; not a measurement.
{"formula": "WMo3S8", "space_group": "P-6m2", "property": "Raman spectrum", "method": {"name": "harmonic modes at Γ, from force constants by displacements in r²SCAN+rVV10, and Born charges and Raman tensors by perturbation theory in r²SCAN, with Placzek's formula for a powder's areas at 532 nm and 300 K, off resonance", "program": "The DFT code, with our own scripts for the modes, their symmetries and their areas", "known_error": "In our tests on 40 insulators, half of 110 measured Raman lines were met within 1.4%, and nine in ten within 7%; the line of largest area was the one that is measured strongest in 8 of 10 crystals (whose spectra we took from memory), and no efficiency was set against a measured one."}, "notes": ["Strongest means of largest area. Widths aren't calculated, and a narrow line may stand taller.", "Only a few kinds of bond are examined in naming a mode's motion, so it may also stretch others.", "Polar modes are given at their transverse frequencies, with only the Raman area that is scattered within about 15 cm⁻¹ of those. Their longitudinal and oblique waves scatter at other frequencies, and are left out of the lines, the total and the shares.", "The values leave out spin–orbit coupling."], "caution": "Some of these results are doubtful; see the notes after them.", "structure": {"cell": {"a": 3.172, "c": 24.897}, "sites": [["W", "1a", 0, 0, 0], ["Mo", "1b", 0, 0, 0.5], ["Mo", "2h", "1/3", "2/3", 0.2503], ["S", "2g", 0, 0, 0.1878], ["S", "2g", 0, 0, 0.3128], ["S", "2h", "1/3", "2/3", 0.0627], ["S", "2h", "1/3", "2/3", 0.4375]], "relaxed_in": "r²SCAN+rVV10", "starting_structure": "a calculated one from the Alexandria database"}, "values": {"lines_allowed_by_symmetry": 16, "strongest_line_cm-1": 415, "strongest_line_percent_of_area": 27, "strongest_line_efficiency_1e-9_per_cm_per_sr": 1100, "total_efficiency_1e-9_per_cm_per_sr": 4200, "lines": [{"frequency_cm-1": 19, "symmetry": "E′", "area_percent_of_strongest": null, "kinetic_energy_and_motion": "W 40%, S 32%, Mo 28%"}, {"frequency_cm-1": 22, "symmetry": "E″", "area_percent_of_strongest": null, "kinetic_energy_and_motion": "Mo 60%, S 40%"}, {"frequency_cm-1": 30, "symmetry": "E′", "area_percent_of_strongest": null, "kinetic_energy_and_motion": "Mo 53%, S 38%"}, {"frequency_cm-1": 38, "symmetry": "A1′", "area_percent_of_strongest": null, "kinetic_energy_and_motion": "Mo 60%, S 40%"}, {"frequency_cm-1": 285, "symmetry": "E″", "area_percent_of_strongest": "<1", "kinetic_energy_and_motion": "S 100%"}, {"frequency_cm-1": 286, "symmetry": "E′", "area_percent_of_strongest": "<1", "kinetic_energy_and_motion": "S 100%"}, {"frequency_cm-1": 287, "symmetry": "E″", "area_percent_of_strongest": "<1", "kinetic_energy_and_motion": "S 100%"}, {"frequency_cm-1": 297, "symmetry": "E″", "area_percent_of_strongest": "<1", "kinetic_energy_and_motion": "S 100%; stretches W–S"}, {"frequency_cm-1": 355, "symmetry": "E′", "area_percent_of_strongest": 47, "kinetic_energy_and_motion": "S 74%, W 26%; stretches W–S"}, {"frequency_cm-1": 384, "symmetry": "E′", "area_percent_of_strongest": 77, "kinetic_energy_and_motion": "S 60%, Mo 40%; stretches Mo–S"}, {"frequency_cm-1": 384, "symmetry": "E″", "area_percent_of_strongest": "<1", "kinetic_energy_and_motion": "S 60%, Mo 40%; stretches Mo–S"}, {"frequency_cm-1": 384, "symmetry": "E′", "area_percent_of_strongest": 75, "kinetic_energy_and_motion": "S 60%, Mo 40%; stretches Mo–S"}, {"frequency_cm-1": 410, "symmetry": "A1′", "area_percent_of_strongest": 2, "kinetic_energy_and_motion": "S 100%; stretches Mo–S"}, {"frequency_cm-1": 415, "symmetry": "A1′", "area_percent_of_strongest": 100, "kinetic_energy_and_motion": "S 100%; stretches Mo–S"}, {"frequency_cm-1": 424, "symmetry": "A1′", "area_percent_of_strongest": 62, "kinetic_energy_and_motion": "S 100%; stretches W–S"}, {"frequency_cm-1": 473, "symmetry": "A1′", "area_percent_of_strongest": "<1", "kinetic_energy_and_motion": "S 61%, Mo 39%; stretches Mo–S"}], "optical_modes_by_where_symmetry_allows_them": {"Raman": "5A1′ + 5E″", "infrared": "6A2″", "Raman and infrared": "6E′"}, "mean_electronic_permittivity": 11.46}, "ground_state": {"method": "r²SCAN+rVV10", "program": "dft", "energy_above_hull_meV_per_atom": 0, "magnetic_order": "none"}, "notes_on_the_results": {"notes": ["Its lines under 50 cm⁻¹ aren't counted among the strongest, in the shares or in the efficiencies. They lie close to the laser's own line, and their areas go nearly as the inverse square of an unsure frequency. As calculated, and in percent of the strongest line above 50 cm⁻¹, those areas are under 1 at 19, under 1 at 22, 23 at 30 and under 1 at 38 cm⁻¹.", "The line at 384 cm⁻¹ is 77% as strong as the strongest, so the calculation's error could make them change places.", "In the vibration at 415 cm⁻¹, with the largest move of an atom taken as 0.1 Å, the first-order changes of length include +0.04 to +0.06 Å for Mo–S (2.40 Å long).", "With a least direct gap of only 1.60 eV in r²SCAN+rVV10, the Raman strengths are rough, and in our test a gap of 1.2 eV gave ZnO the wrong strongest line. They grow fast as a gap narrows, so any error in the gap shows in them, and a laser of 2.33 eV that is near the real gap, or above it, gives other strengths, by resonance.", "The lowest frequency is too near zero to tell whether the crystal would distort, since for such a vibration a real one under 20 cm⁻¹ can't be told from an imaginary one.", "In its harmonic spectrum, by frozen waves, a mode at Γ or on the zone's boundary is too soft, beside the calculation's noise, to be sure of its frequency or that it's real.", "The remaining notes are on the crystal's structure and ground state.", "The crystal's relaxation began in space group P3m1 with 12 atoms in the primitive cell, and ended within 0.03 Å of the higher symmetry of space group P-6m2.", "At its size, the gap in r²SCAN+rVV10 is typically 20 to 40% too narrow, by our tests, and can be under half the real one."]}, "run_times": {"this_property": ["r²SCAN+rVV10 finite-difference Γ-point phonons with their ground state (12 atoms, 162 k-points): 67 s on 16 vCPUs (AMD EPYC).", "r²SCAN DFPT permittivity and Born charges with their ground state (12 atoms, 162 k-points, further k-points of its own for the field's response): 25 s on 16 vCPUs (AMD EPYC).", "r²SCAN DFPT Raman tensors and χ⁽²⁾ with their ground state (12 atoms, 49 k-points, 288-point k-mesh for the density and further k-points of its own for the field's response): 1.9 min on 16 vCPUs (AMD EPYC).", "Together these used 55 vCPU-minutes."]}}